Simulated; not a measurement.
{"formula": "AgUI6", "space_group": "P-31m", "property": "effective masses", "method": {"name": "r²SCAN+rVV10 without spin–orbit coupling or phonons, as the bare bands' conductivity masses, averaged over each edge's carriers at 300 K", "program": "The DFT code and BoltzTraP2 26.3.1"}, "notes": ["A carrier's mass is the harmonic mean over directions.", "The distance to the next band is the least at one k-point, among the states within 0.1 eV of the edge.", "The masses are averaged over magnetic domains.", "The moments are held in their order, which a real crystal may have lost at 300 K. Another order, even of nearly the same energy, can halve or double a heavy mass.", "In reality an actinide's 5f bands are much changed by spin–orbit coupling and by correlation, which are left out, so the figures for any edge that is made of them are only a rough guide.", "The remaining notes are on the crystal's structure and ground state.", "A partly filled 5f shell has several states in r²SCAN, and a calculation can end in one that is up to 0.1 eV per atom above the lowest, with another gap and another ranking of the magnetic orders.", "The ground state's moments on uranium are the spins alone, without the orbital moments that spin–orbit coupling brings. The real moments on uranium, and their order, may be quite different, or they may vanish.", "r²SCAN puts the filled 5f levels of uranium too high and the empty ones too low, so the real gap may be much wider than r²SCAN's, as it was by 1.5 to 2 eV in our tests of three dioxides.", "r²SCAN+rVV10 can choose the wrong magnetic order, or give one to a crystal that really has none."], "caution": "Some of these results are doubtful; see the notes after them.", "structure": {"cell": {"a": 7.268, "c": 6.99}, "sites": [["Ag", "1a", 0, 0, 0], ["U", "1b", 0, 0, 0.5], ["I", "6k", 0.3299, 0, 0.258]], "relaxed_in": "r²SCAN+rVV10", "starting_structure": "a guess, made by putting other elements into another crystal's structure, and relaxing or resizing it with learned potentials"}, "values": {"electron_mass_mₑ": 3.6, "electron_masses_by_direction_mₑ": {"in the ab plane": 4.0, "along c": 3.0}, "electron_density_of_states_mass_mₑ": 4.0, "effective_density_of_conduction_states_at_300_K_per_cm3": 2e+20, "distance_to_the_next_conduction_band_of_its_spin_eV": 0.0, "hole_mass_mₑ": 2.0, "hole_masses_by_direction_mₑ": {"in the ab plane": 2.6, "along c": 1.4}, "hole_density_of_states_mass_mₑ": 3.8, "effective_density_of_valence_states_at_300_K_per_cm3": 1.9e+20, "distance_to_the_next_valence_band_of_its_spin_eV": 0.0}, "ground_state": {"method": "r²SCAN+rVV10", "program": "dft", "energy_above_hull_meV_per_atom": 0, "magnetic_order": "antiferromagnetic"}, "notes_on_the_results": {"notes": ["The gap of these bands, 0.79 eV, is well under HSE06's, 1.47, so their edges may be other states than the real ones, or have other shapes.", "The magnetic cell is twice as large as the crystal's primitive cell. That folds the bands, so the next band can be the same one, brought from another wavevector.", "The remaining notes are on the crystal's structure and ground state.", "The ground state's band edges weren't searched for again with spin–orbit coupling, so its gap with that may be too wide."], "on_the_method": {"known_error": "We have no test on magnets or on bands as narrow as its electrons', whose masses depend strongly on the functional, and whose real carriers often hop as small polarons."}}, "run_times": {"this_property": ["r²SCAN+rVV10 single point with band energies, 6 runs (16 atoms, 96 k-points, spin-polarised): from 58 s (bands at 32 k-points) to 3.1 min (bands at 320 k-points) on 16 vCPUs, summing to 14 min.", "BoltzTraP2, band interpolation and Boltzmann transport (16 atoms, 22 bands, 479 irreducible k-points): 32 s on 4 vCPUs (Intel Xeon).", "Together these used 3.6 vCPU-hours."]}}